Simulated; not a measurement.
{"formula": "Ba2GaNbO6", "space_group": "R-3m", "property": "effective masses", "method": {"name": "r²SCAN without spin–orbit coupling or phonons, as the bare bands' conductivity masses, averaged over each edge's carriers at 300 K", "program": "The DFT code and BoltzTraP2 26.3.1", "known_error": "We have no test on bands as narrow as its holes', whose masses depend strongly on the functional, and whose real carriers often hop as small polarons, while in our tests the electrons' masses of 12 semiconductors were 8% off HSE06's."}, "notes": ["A carrier's mass is the harmonic mean over directions.", "The distance to the next band is the least at one k-point, among the states within 0.1 eV of the edge.", "A density-of-states mass gives the effective density of states at 300 K, and can lie under the conductivity mass where a band isn't parabolic.", "The remaining notes are on the crystal's structure and ground state.", "In a wide-gap oxide of Ti, V, Nb, Ta, Mo or W, the gap in r²SCAN is typically 0 to 15% below the measured edge of absorption, by our tests."], "structure": {"cell": {"a": 5.797, "c": 28.47}, "sites": [["Ba", "6c", 0, 0, 0.1285], ["Ba", "6c", 0, 0, 0.2827], ["Ga", "6c", 0, 0, 0.4054], ["Nb", "3a", 0, 0, 0], ["Nb", "3b", 0, 0, 0.5], ["O", "18h", 0.1544, 0.8456, 0.4565], ["O", "18h", 0.1639, 0.8361, 0.0398]], "relaxed_in": "r²SCAN", "starting_structure": "a calculated one from the Alexandria database"}, "values": {"electron_mass_mₑ": 2.1, "electron_masses_by_direction_mₑ": {"in the ab plane": 1.6, "along c": 7.4}, "electron_density_of_states_mass_mₑ": 1.9, "effective_density_of_conduction_states_at_300_K_per_cm3": 6.8e+19, "conduction_bottom_at": "Γ", "distance_to_the_next_conduction_band_eV": 0.19, "hole_mass_mₑ": 3.4, "hole_masses_by_direction_mₑ": {"in the ab plane": 2.9, "along c": 5.1}, "hole_density_of_states_mass_mₑ": 2.9, "effective_density_of_valence_states_at_300_K_per_cm3": 1.3e+20, "valence_top_at": "Γ", "distance_to_the_next_valence_band_eV": 0.07}, "ground_state": {"method": "r²SCAN", "program": "dft", "energy_above_hull_meV_per_atom": 45, "magnetic_order": "none"}, "notes_on_the_results": {"notes": ["The remaining notes are on the crystal's structure and ground state.", "The crystal lies 45 meV per atom above another structure of this formula, one from Alexandria in space group Fm-3m."]}, "run_times": {"this_property": ["r²SCAN single point with band energies, 2 runs (20 atoms, 32 k-points): 15 s (bands at 28 k-points) and 15 s (bands at 16 k-points) on 4 vCPUs (AMD EPYC).", "r²SCAN single point with band energies, 3 runs (20 atoms, 32 k-points): from 18 s (bands at 137 k-points) to 34 s (bands at 320 k-points) on 16 vCPUs (AMD EPYC), summing to 71 s.", "BoltzTraP2, band interpolation and Boltzmann transport (20 atoms, 11 bands, 161 irreducible k-points): 6 s on 4 vCPUs (AMD EPYC).", "Together these used 21 vCPU-minutes."]}}